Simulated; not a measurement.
{"formula": "AuSCl", "space_group": "P-1", "property": "orbital make-up of the electronic states", "method": {"name": "r²SCAN+rVV10, with Löwdin's projections of the states", "program": "our DFT code", "known_error": "In our tests on 61 crystals, our DFT code and VASP agreed within 0.05 eV on a centre and 1 point on a share nine times in ten, but another choice of orbitals often changes a share by 10 to 60% of itself, and typically moves a centre by 0.1 eV, or by 0.3 for an early metal's d and 0.7 for a metal's p."}, "notes": ["Our DFT code projects the states on free atoms' orbitals, made orthogonal by Löwdin's method, and our own script averages over energy, so counts and shares are approximate.", "A shell's centre is the mean energy of the middle 80% of its filled states, over all its element's atoms, and its marks are the means around their 10% and 90% points. Its count includes its share of the bonds, so a formally empty shell has one too.", "Energies are from the valence-band top, and states are counted down to −12 eV, or −17 for S 3p and Cl 3p. A shell may have gaps between its marks, so its centre is a mean and needn't be a level. Weight in a distant band can pull a mark far out, and the centre too.", "The shares of the highest filled and the lowest empty state are means over any states that are degenerate with them. Those within 0.3 eV can differ, since a flatter band nearby can outweigh that state.", "The rest of the states lies in shells that aren't named, such as most elements' outer s, or in no orbital, as between the atoms. Most metals' empty p shells aren't projected on, so their neighbours' counts and shares take in part of that weight.", "These states are calculated without spin–orbit coupling, which would split Au 5d."], "caution": "The crystal's structure or ground state is in some doubt; see the notes after the results.", "values": {"filled_shells": {"Au 5d": {"electrons_per_atom": 9.3, "centre_eV": -3.39, "lower_mark_eV": -5.9, "upper_mark_eV": -1.4}, "S 3p": {"electrons_per_atom": 4.2, "centre_eV": -3.99, "lower_mark_eV": null, "upper_mark_eV": -0.8}, "Cl 3p": {"electrons_per_atom": 5.4, "centre_eV": -2.5, "lower_mark_eV": -5.4, "upper_mark_eV": -1.0}}, "shares_within_0.3_eV_of_the_valence_band_top_percent": {"Au 5d": 27, "S 3p": 27, "Cl 3p": 22, "the rest": 24}, "shares_within_0.3_eV_of_the_conduction_band_bottom_percent": {"Au 5d": 32, "Cl 3p": 32, "S 3p": 28, "the rest": 7}, "shares_of_the_highest_filled_state_percent": {"Au 5d": 27, "Cl 3p": 25, "S 3p": 20, "the rest": 28}, "shares_of_the_lowest_empty_state_percent": {"Cl 3p": 35, "Au 5d": 33, "S 3p": 24, "the rest": 7}}, "structure": {"cell": {"a": 5.425, "b": 5.715, "c": 5.234, "alpha": 116.7, "beta": 87.05, "gamma": 102.76}, "sites": [["Au", "1a", 0, 0, 0], ["Au", "1e", 0.5, 0.5, 0], ["S", "2i", 0.0953, 0.4717, 0.1507], ["Cl", "2i", 0.3043, 0.1141, 0.355]], "relaxed_in": "r²SCAN+rVV10", "starting_structure": "a calculated one from the Alexandria database"}, "ground_state": {"method": "r²SCAN+rVV10", "program": "our DFT code", "energy_above_hull_meV_per_atom": 16, "magnetic_order": "none"}, "notes_on_the_results": {"notes": ["Part of S 3p lies far down, among the s bands, which pull its lower mark down to −7.7 eV, so that isn't given as a value.", "The remaining notes are on the crystal's structure and ground state.", "The crystal lies 16 meV per atom above another structure of this formula, one built by analogy with a form of AuOCl, in space group R-3.", "In r²SCAN+rVV10, a gap as narrow as this crystal's is often half the real one, or less."]}, "run_times": {"this_property": ["Our DFT code, r²SCAN+rVV10 single point with density of states (6 atoms, 6×6×6 k-mesh, 1,452-point k-mesh for the density of states): 23 s on 16 vCPUs (AMD EPYC)."]}}